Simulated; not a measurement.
{"formula": "HgBrCl", "space_group": "P2_1/m", "property": "refractive index and optical absorption", "method": {"name": "r²SCAN+rVV10 by independent particles, moved to HSE06's gap, without excitons, local fields, phonons or spin–orbit coupling", "program": "dft", "known_error": "In our tests on three crystals of molecules or rare-gas atoms the refractive index was 6 to 9% too high, partly because their relaxed cells are denser than the measured ones."}, "notes": ["If p, d or f levels of Hg form a band edge, spin–orbit coupling mixes them, which can brighten a weak or forbidden transition, though not one that parity forbids, and can shrink the spread between polarisations.", "The onsets rest on HSE06's gap, which is too narrow in such crystals, and leave out excitons, which lower a real edge and so take back much of that error, or reverse it. In our two tests, that gap lay 0.3 and 0.4 eV above the measured edge of absorption.", "The remaining notes are on the crystal's structure and ground state.", "In a crystal of molecules, the gap in r²SCAN+rVV10 was typically 35 to 45% narrower than by G₀W₀ in our tests."], "caution": "Some of these results are doubtful; see the notes after them.", "values": {"refractive_index_at_long_wavelengths": 2.0, "electronic_permittivity": 4.0, "refractive_index_at_589_nm": 2.06, "refractive_index_at_589_nm_by_polarisation": {"at 31° from a": 1.93, "along b": 1.94, "at 40° from c": 2.3}, "birefringence_at_long_wavelengths": 0.332, "birefringence_at_589_nm": 0.368, "abbe_number": 22, "onset_of_direct_absorption_at_1_per_μm_eV": 3.73, "onset_above_band_gap_eV": 0.37, "onset_of_direct_absorption_at_10_per_μm_eV": 4.43, "direct_absorption_at_589_nm_per_μm": 0, "efficiency_of_an_ideal_solar_cell_0.5_μm_thick_by_direct_absorption_percent": 0.5}, "structure": {"cell": {"a": 6.159, "b": 4.412, "c": 6.662, "beta": 99.36}, "sites": [["Hg", "2e", 0.0066, 0.25, 0.2492], ["Br", "2e", 0.2697, 0.25, 0.5745], ["Cl", "2e", 0.7554, 0.25, 0.9369]], "relaxed_in": "r²SCAN+rVV10", "starting_structure": "a calculated one from the Open Quantum Materials Database"}, "ground_state": {"method": "r²SCAN+rVV10", "program": "dft", "energy_above_hull_meV_per_atom": 6, "magnetic_order": "none"}, "notes_on_the_results": {"notes": ["Every transition is moved up by 0.79 eV, which makes the least direct gap 3.57 eV, as in HSE06. The band gap in HSE06 is 3.36 eV, and without phonons nothing is absorbed between the two.", "The transition across r²SCAN+rVV10's least direct gap, at Γ, is weak: its Kane energy 2|p|²/m is 0.55 eV, as a mean over polarisations. The first transition at that point whose mean Kane energy is 1 eV or more lies 0.69 eV higher.", "Some polarisation reaches 1 per μm at 3.59 eV, and at 4.23 eV all of them do, a spread of 0.64 eV. The first polarisation lies along a and the last along c, 80° apart.", "Up to 11 eV, the mean ε₂, smoothed by 0.1 eV, has peaks of 5.2 at 6.5 eV, 6.4 at 7.4 eV and 4.3 at 8.8 eV.", "Spin–orbit coupling, which is left out, narrows the least direct gap by 0.09 eV, and may move the onsets by as much."]}, "run_times": {"this_property": ["HSE06 single point with band energies (6 atoms, 54 k-points, bands at 7 k-points): 15 s on 16 vCPUs (Intel Xeon).", "r²SCAN+rVV10 single point with independent-particle optics (6 atoms, 100 k-points, 50-point k-mesh for the optics, 66 bands, k·p interpolation between the k-points): 36 s on 4 vCPUs (Intel Xeon).", "r²SCAN+rVV10 single point with independent-particle optics (6 atoms, 100 k-points, 1 k-point for the optics, 14 empty bands): 20 s on 4 vCPUs (Intel Xeon).", "Together these used 7.7 vCPU-minutes."]}}